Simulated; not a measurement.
{"formula": "NaPbIn2I6", "space_group": "R3", "property": "electric field gradients and quadrupole couplings", "method": {"name": "r²SCAN+rVV10", "program": "dft", "known_error": "In our tests on 74 crystals, 83 quadrupole couplings of various elements lay typically 10% from the measured ones, and within 25% four times in five, though small ones can be far off."}, "notes": ["The gradients are for atoms at rest. Vzz is the tensor's principal value of largest size. A coupling is the size of eQVzz/h, for the isotope's tabulated quadrupole moment Q (Stone, IAEA, INDC(NDS)-0833, 2021). A site's number counts its element's sites in the structure's order.", "Spin–orbit coupling is left out, which can move the gradients at and beside Pb, In and I. In our tests it moved some heavy elements' by next to nothing, and Bi's in Bi₂Se₃ by over half.", "We haven't compared a gradient at Pb with measurement, so the known error doesn't cover it."], "caution": "Some of these results are doubtful; see the notes after them.", "values": {"sites": {"Na": {"Vzz_1e21_V_per_m2": 0.02}, "Pb": {"Vzz_1e21_V_per_m2": 0.47, "asymmetry": 0.0}, "In1": {"Vzz_1e21_V_per_m2": -0.22, "asymmetry": 0.0, "isotope": "115In", "quadrupole_coupling_size_MHz": 4.15, "highest_NQR_line_MHz": 0.691}, "In2": {"Vzz_1e21_V_per_m2": 0.33, "asymmetry": 0.0, "isotope": "115In", "quadrupole_coupling_size_MHz": 6.12, "highest_NQR_line_MHz": 1.02}, "I1": {"Vzz_1e21_V_per_m2": -23.4, "asymmetry": 0.6, "Vzz_axis": "at 71° to its shortest bond (to In)", "isotope": "127I", "quadrupole_coupling_size_MHz": 389, "highest_NQR_line_MHz": 110}, "I2": {"Vzz_1e21_V_per_m2": 28.0, "asymmetry": 0.93, "Vzz_axis": "at 14° to its shortest bond (to In)", "isotope": "127I", "quadrupole_coupling_size_MHz": 466, "highest_NQR_line_MHz": 125}}}, "structure": {"cell": {"a": 7.878, "c": 22.626}, "sites": [["Na", "3a", 0, 0, 0], ["Pb", "3a", 0, 0, 0.5013], ["In", "3a", 0, 0, 0.3207], ["In", "3a", 0, 0, 0.8193], ["I", "9b", 0.0155, 0.6644, 0.0735], ["I", "9b", 0.0026, 0.3442, 0.5774]], "relaxed_in": "r²SCAN+rVV10", "starting_structure": "a calculated one from the Alexandria database"}, "ground_state": {"method": "r²SCAN+rVV10", "program": "dft", "energy_above_hull_meV_per_atom": 81, "magnetic_order": "none"}, "notes_on_the_results": {"notes": ["By Löwdin's projections, I1's p orbital along the axis of Vzz holds 1.89 electrons, and the two across it 1.70 each on average; I2's p orbital along the axis of Vzz holds 1.61 electrons, and the two across it 1.84 each on average. These counts move charge from anions to cations, so they compare only between sites with like neighbours, and to about 0.03 electron. In our tests such counts followed large changes of a gradient, but not always those of about 10%.", "At Na, Pb, In1 and In2, a coarser mesh of k-points may change the gradient by up to a quarter, or by 0.04 × 10²¹ V/m² where it is small.", "At Na the asymmetry comes out as 0.00, and 23Na's coupling and highest NQR line as 0.05 and 0.025 MHz. Only Vzz is given as a value, and it shows only that the gradient is near zero, since in a metal so small a one may be mostly the k-mesh's noise.", "Where the asymmetry is near 1, Vzz's sign and axis say little.", "The remaining notes are on the crystal's structure and ground state.", "In our runs, under 1% of the halogen-rich crystals that began from a measured structure were metals without moments. So the real crystal may distort, split its valences or take moments, and have a gap, though HSE06 seldom opened one in such a metal's own structure."]}, "run_times": {"this_property": ["r²SCAN+rVV10 single point with electric field gradients, 2 runs (10 atoms): 26 s (448 k-points) and 2.1 min (11×11×11 k-mesh) on 16 vCPUs (Intel Xeon).", "r²SCAN+rVV10 single point (10 atoms, 245 k-points): 32 s on 16 vCPUs (Intel Xeon).", "Together these used 50 vCPU-minutes."]}}